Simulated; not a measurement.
{"formula": "SrScMg4", "space_group": "F-43m", "property": "relaxed structure and formation energy", "method": {"name": "r²SCAN", "program": "dft", "known_error": "On alloys and other crystals with few anions or none in our tests, it missed measured formation enthalpies by 0.05 eV per atom and volumes by 1.5% on average. Its competing phases and elements may have used any of our builds. Put on one zero, their energies agreed within 0.13 meV per atom in nine of ten, but about one magnetic run in fifty ended in another state."}, "notes": ["A learned potential took the relaxation's first steps, and DFT finished it. No distortion of lower symmetry was looked for, except any that an order of spins or orbitals brings, so the crystal may be unstable against one.", "The hull is built from a list of measured and predicted phases of these elements, in the same method. Most of those were relaxed by a learned potential and then loosely by DFT, which in a few left the potential's cell as it was.", "In our tests the cohesive energies of 22 transition metals missed by 0.4 eV per atom on average, and a compound carries its elements' errors in proportion.", "The states at the Fermi level are averaged over about 0.1 eV.", "The formation energy is relative to fcc Sr (ferromagnetic in r²SCAN, unlike the real metal; the moments lower that metal by about 8 meV per Sr atom), hcp Sc (ferromagnetic in r²SCAN, unlike the real metal; the moments lower that metal by about 40 meV per Sc atom) and hcp Mg.", "Our list of phases has no other structure of this formula, so none was compared."], "values": {"formation_energy_eV_per_atom": 0.001, "energy_above_hull_meV_per_atom": 75, "cohesive_energy_eV_per_atom": 2.11, "band_gap_eV": 0.0, "states_at_fermi_level_per_eV_per_atom": 0.72, "unenhanced_sommerfeld_coefficient_mJ_per_K2_per_mol_of_atoms": 1.7, "density_g_per_cm3": 2.36, "volume_Å3_per_atom": 26.95, "magnetic_order": "none", "dimensions_of_bonding": 3, "is_polar": false, "nearest_neighbours_Å": {"Mg–Mg": 3.03, "Sc–Mg": 3.58, "Sr–Mg": 3.59}, "neighbours": {"Sr": "12 Mg at 3.59 Å and 4 Sc at 3.74 Å", "Sc": "12 Mg at 3.58 Å and 4 Sr at 3.74 Å", "Mg": "6 Mg (3 at 3.03 and 3 at 3.09 Å), 3 Sc at 3.58 Å and 3 Sr at 3.59 Å [icosahedron]"}, "lowest_mixture_of_other_formulas": [{"formula": "Sr6Mg23", "space_group": "Fm-3m", "share_of_atoms": 0.439, "formation_energy_eV_per_atom": -0.082, "structure_is_from": "the Materials Project"}, {"formula": "ScMg", "space_group": "Pm-3m", "share_of_atoms": 0.333, "formation_energy_eV_per_atom": -0.039, "structure_is_from": "the Materials Project"}, {"formula": "SrMg2", "space_group": "P6_3/mmc", "share_of_atoms": 0.227, "formation_energy_eV_per_atom": -0.111, "structure_is_from": "the Materials Project"}], "energy_above_that_mixture_meV_per_atom": 75}, "structure": {"cell": {"a": 8.648}, "sites": [["Sr", "4a", 0, 0, 0], ["Sc", "4c", 0.25, 0.25, 0.25], ["Mg", "16e", 0.6238, 0.6238, 0.6238]], "relaxed_in": "r²SCAN", "before_relaxation": {"source": "a calculated one from the Alexandria database", "space_group": "F-43m", "cell": {"a": 8.655}, "sites": [["Sr", "4a", 0, 0, 0], ["Sc", "4c", 0.25, 0.25, 0.25], ["Mg", "16e", 0.6239, 0.6239, 0.6239]]}}, "notes_on_the_results": {"notes": ["No lower state came from starting with parallel or opposed spins."]}, "run_times": {"relaxation_and_ground_state": ["The learned potential PET-MAD, first guess at the structure, which DFT may not use (6 atoms): 10 s on 4 vCPUs (Intel Xeon).", "r²SCAN single point, 7 runs: from 7 s (6 atoms, 4×4×4 k-mesh, spin-polarised) to 30 s (12 atoms, 108 k-points, spin-polarised, light settings) on 4 vCPUs (Intel Xeon), summing to 1.9 min.", "r²SCAN relaxation (6 atoms, 6×6×6 k-mesh, 4 steps): 10 s on 4 vCPUs (Intel Xeon).", "r²SCAN single point with band energies (6 atoms, 7×7×7 k-mesh, bands at 68 k-points): 18 s on 4 vCPUs (Intel Xeon).", "Together these used 10 vCPU-minutes."]}}